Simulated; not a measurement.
{"formula": "Ca2(SO4)(OH)2", "space_group": "C2/c", "property": "orbital make-up of the electronic states", "method": {"name": "r²SCAN, with Löwdin's projections of the states", "program": "our DFT code", "known_error": "In our tests on 61 crystals, our DFT code and VASP agreed within 0.05 eV on a centre and 1 point on a share nine times in ten, but another choice of orbitals often changes a share by 10 to 60% of itself, and typically moves a centre by 0.1 eV, or by 0.3 for an early metal's d and 0.7 for a metal's p."}, "notes": ["Our DFT code projects the states on free atoms' orbitals, made orthogonal by Löwdin's method, and our own script averages over energy, so counts and shares are approximate.", "A shell's centre is the mean energy of the middle 80% of its filled states, over all its element's atoms, and its marks are the means around their 10% and 90% points. Its count includes its share of the bonds, so a formally empty shell has one too.", "What a shell has below the lowest energy that is counted, as in the 2s bands of N, O and F, is left out, so its count can be short.", "Energies are from the valence-band top, and states are counted down to −12 eV. A shell may have gaps between its marks, so its centre is a mean and needn't be a level. Weight in a distant band can pull a mark far out, and the centre too.", "The shares of the highest filled and the lowest empty state are means over any states that are degenerate with them. Those within 0.3 eV can differ, since a flatter band nearby can outweigh that state.", "The empty d shell of Ca is projected on for the shares, and not for the counts.", "The d shell of Ca is wide enough to take in part of the neighbours' states, so its weight in the filled states can be too high.", "The remaining notes are on the crystal's structure and ground state.", "The gap in r²SCAN is typically 20 to 30% too narrow, by our tests."], "caution": "Some of these results are doubtful; see the notes after them.", "structure": {"cell": {"a": 11.504, "b": 8.101, "c": 6.676, "beta": 117.57}, "sites": [["Ca", "8f", 0.2482, 0.0959, 0.3168], ["H", "8f", 0.086, 0.3621, 0.1895], ["S", "4e", 0, 0.813, 0.25], ["O", "8f", 0.0495, 0.2894, 0.6239], ["O", "8f", 0.1084, 0.0795, 0.9109], ["O", "8f", 0.1773, 0.3671, 0.3005]], "relaxed_in": "r²SCAN", "starting_structure": "a calculated one from the Open Quantum Materials Database"}, "values": {"filled_shells": {"H 1s": {"electrons_per_atom": 0.3, "centre_eV": -4.21, "lower_mark_eV": -5.4, "upper_mark_eV": -3.7}, "S 3p": {"electrons_per_atom": 1.2, "centre_eV": -6.09, "lower_mark_eV": -6.3, "upper_mark_eV": -4.1}, "O 2p": {"electrons_per_atom": 5.1, "centre_eV": -2.21, "lower_mark_eV": -5.9, "upper_mark_eV": -0.3}}, "shares_within_0.3_eV_of_the_valence_band_top_percent": {"O 2p": 95, "Ca 3d": 2, "the rest": 2}, "shares_within_0.3_eV_of_the_conduction_band_bottom_percent": {"H 1s": 6, "Ca 3d": 4, "O 2p": 3, "the rest": 86}, "shares_of_the_highest_filled_state_percent": {"O 2p": 96, "Ca 3d": 2, "the rest": 2}, "shares_of_the_lowest_empty_state_percent": {"H 1s": 6, "Ca 3d": 4, "O 2p": 2, "the rest": 89}}, "ground_state": {"method": "r²SCAN", "program": "our DFT code", "energy_above_hull_meV_per_atom": 10, "magnetic_order": "none"}, "notes_on_the_results": {"notes": ["The rest of the states lies in shells that aren't named, such as most elements' outer s, or in no orbital, as between the atoms. At the conduction-band bottom it is so large that the named shells are a poor description. Most metals' empty p shells aren't projected on, so their neighbours' counts and shares take in part of that weight."]}, "run_times": {"this_property": ["Our DFT code, r²SCAN single point with density of states, 2 runs (22 atoms, 80 k-points, 810-point k-mesh for the density of states): 27 to 46 s each on 16 vCPUs.", "Of these, the runs added for the analysis of the shells (methods run: r²SCAN) used 7.2 vCPU-minutes.", "Of these, the runs added for the analysis of the band edges (methods run: r²SCAN) used 12 vCPU-minutes.", "A calculation may also rest on runs that weren't added for it."]}}